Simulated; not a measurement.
{"formula": "C6H10CoN2O8", "space_group": "C2/c", "property": "effective masses", "method": {"name": "r²SCAN+U+rVV10 without spin–orbit coupling or phonons, as the bare bands' conductivity masses, averaged over each edge's carriers at 300 K", "program": "The DFT code and BoltzTraP2 26.3.1"}, "notes": ["A carrier's mass is the harmonic mean over directions.", "The distance to the next band is the least at one k-point, among the states within 0.1 eV of the edge.", "The moments are held in their order, which a real crystal may have lost at 300 K. Another order, even of nearly the same energy, can halve or double a heavy mass.", "Values are capped at 50 mₑ. A heavier mass is only rough, and the interpolation's noise can make it far too light.", "These masses can depend strongly on the U, and with the same U two codes differed by a quarter in one of our tests. Real carriers in such a crystal may hop as small polarons, which are left out.", "Coordinates of k are in the reciprocal axes of the conventional cell.", "The remaining notes are on the crystal's structure and ground state.", "In our tests on oxides, the gap in r²SCAN with a U missed measured ones by 0.5 eV on average, and was about as often too wide as too narrow.", "r²SCAN+U+rVV10 can choose the wrong magnetic order, or give one to a crystal that really has none."], "caution": "Some of these results are doubtful; see the notes after them.", "structure": {"cell": {"a": 12.455, "b": 7.252, "c": 11.706, "beta": 110.86}, "sites": [["N", "8f", 0.0905, 0.2047, 0.8584], ["H", "8f", 0.0905, 0.0801, 0.3435], ["H", "8f", 0.1087, 0.2359, 0.1229], ["H", "8f", 0.1799, 0.2993, 0.5812], ["H", "8f", 0.1842, 0.0933, 0.6274], ["H", "8f", 0.2337, 0.2152, 0.2192], ["Co", "4c", 0.25, 0.25, 0], ["C", "8f", 0.042, 0.3641, 0.8084], ["C", "8f", 0.0488, 0.047, 0.8027], ["C", "8f", 0.0795, 0.4722, 0.3931], ["O", "8f", 0.014, 0.3395, 0.3791], ["O", "8f", 0.1764, 0.4896, 0.4798], ["O", "8f", 0.1829, 0.1775, 0.1346], ["O", "8f", 0.1808, 0.2216, 0.6499]], "relaxed_in": "r²SCAN+U+rVV10 (U = 2.3 eV on Co)", "starting_structure": "a measured one from the Crystallography Open Database"}, "values": {"electron_mass_mₑ": 3.2, "electron_masses_by_direction_mₑ": {"along b": 2.2, "at 9° from [101]": 2.6, "at 13° from [10−1]": 9.2}, "electron_density_of_states_mass_mₑ": 3.1, "effective_density_of_conduction_states_at_300_K_per_cm3": 1.4e+20, "conduction_bottom_at": "Γ", "distance_to_the_next_conduction_band_of_its_spin_eV": 0.01, "hole_mass_mₑ": 14, "hole_masses_by_direction_mₑ": {"along b": 5.5, "at 10° from [101]": 47, "at 13° from [10−1]": "over 50"}, "hole_density_of_states_mass_mₑ": 11, "effective_density_of_valence_states_at_300_K_per_cm3": 9.1e+20, "valence_top_at": "zone-boundary point k = (0.5, 0.5, 0)", "distance_to_the_next_valence_band_of_its_spin_eV": 0.22}, "ground_state": {"method": "r²SCAN+U+rVV10", "program": "dft", "energy_above_hull_meV_per_atom": 141, "magnetic_order": "antiferromagnetic", "kind_of_order_is_decided_in_this_method": false}, "notes_on_the_results": {"notes": ["Holes, whose edge lies at the zone-boundary point k = (0.5, 0.5, 0): 5.51 mₑ along b, 47.0 at 10° from [101] and 240 at 13° from [10−1], with a harmonic mean of 14.5. Their density-of-states mass, with all bands and valleys, is 11.0 mₑ. At the edge's own wavevector, the next band of its spin lies 0.37 eV lower. Among the states within 0.1 eV of the edge, that vertical distance falls to about 0.22 eV.", "HSE06 puts the valence top at zone-boundary point k = (0.5, 0.5, −0.5), so the holes' masses may differ from these.", "The remaining notes are on the crystal's structure and ground state.", "The magnetic order is undecided, since the lowest states are too close to rank with confidence.", "The gap depends on the order: in r²SCAN+U+rVV10 and on the same k-points, another state, with a net moment of 3.0 μB per formula unit, has a gap that is 0.11 eV narrower."], "on_the_method": {"known_error": "We have no test on magnets or on bands as narrow as its electrons' and holes', whose masses depend strongly on the functional and the U, and whose real carriers often hop as small polarons."}}, "run_times": {"this_property": ["r²SCAN+U+rVV10 single point with band energies, 5 runs (54 atoms, 75 k-points, spin-polarised): from 1.8 min (bands at 56 k-points) to 3.1 min (bands at 320 k-points) on 16 vCPUs, summing to 12 min.", "BoltzTraP2, band interpolation and Boltzmann transport (54 atoms, 16 bands, 384 irreducible k-points): 7 s on 4 vCPUs (Intel Xeon).", "Together these used 3.1 vCPU-hours."]}}